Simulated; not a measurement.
{"formula": "CaTiPt2Ga2", "space_group": "P-3m1", "property": "optical response and colour of a metal", "method": {"name": "r²SCAN", "program": "dft", "known_error": "In our tests on 21 metals, its reflectance near 633 nm missed the measured one by 4 percentage points in the median, but by 19 to 28 in copper, TiN and AuAl₂, and in an earlier test by 38 in VN."}, "notes": ["The spectrum is that of independent particles, without local fields or spin–orbit coupling. The free electrons' damping isn't calculated, but taken as 0.1 eV. The transitions between bands are smeared by 0.1 eV, and their lifetimes, which would smooth peaks and dips, are left out.", "A reflectance is a flat surface's at normal incidence, and the colour is that of its mirror reflection in daylight. They and ε are means over polarisations. The film is free-standing and has that mean ε, and the sunlight is AM1.5G. The sphere is far smaller than the wavelength, and a value for a range is a mean over photon energy.", "The lowest plasmon is taken as the first energy at which ε₁ rises through zero with an ε₂ under 2, or under 5 if that zero is sharp. The strongest peak of energy loss can lie far higher. Over 8 eV ε₁ often grazes zero, so the plasmon can be many eV wide, and another zero could have counted. Its energy hasn't been tested against measurement."], "values": {"unscreened_plasma_energy_of_free_electrons_eV": 4.45, "least_unscreened_plasma_energy_over_polarisations_eV": 3.82, "polarisation_of_plasmon_and_onset": "across c", "lowest_plasmon_eV": 13.64, "interband_onset_eV": null, "reflectance_percent": {"450 nm": 53, "550 nm": 53, "633 nm": 50, "650 nm": 51}, "permittivity_at_633_nm": {"ε1": 1.2, "ε2": 16}, "interband_ε2": {"0.5 eV": 38, "0.75 eV": 18, "1 eV": 11, "1.25 eV": 16, "1.5 eV": 18, "2 eV": 15, "3 eV": 11, "5 eV": 6.8}, "colour_CIELAB": {"L*": 78, "a*": -4, "b*": 0, "C*": 4}, "sunlight_absorbed_by_an_opaque_piece_percent": 46, "daylight_through_a_10_nm_film_percent": 26, "width_of_hyperbolic_range_eV": 0.0, "absorption_of_a_small_sphere_in_water_um2_per_um3": {"400 to 700 nm": 17, "700 to 1350 nm": 6.5}, "mean_interband_ε2_from_800_to_2500_nm": 18}, "structure": {"cell": {"a": 4.335, "c": 6.819}, "sites": [["Ca", "1a", 0, 0, 0], ["Ti", "1b", 0, 0, 0.5], ["Pt", "2d", "1/3", "2/3", 0.3095], ["Ga", "2d", "1/3", "2/3", 0.7027]], "relaxed_in": "r²SCAN", "starting_structure": "a calculated one from the Alexandria database"}, "ground_state": {"method": "r²SCAN", "program": "dft", "energy_above_hull_meV_per_atom": 17, "magnetic_order": "none"}, "notes_on_the_results": {"notes": ["The free electrons' plasma energy is 4.45 eV (4.7 across c and 3.8 along c). The plasmon is given for light polarised across c, where the crystal conducts best. That polarisation's ε₁ first rises through zero at 1.21 eV, but with an ε₂ of 21 that is too damped to count as a plasmon. The lowest zero that is sharp, or has little loss, is the plasmon at 13.64 eV.", "Up to 8 eV, the mean ε₂ of the transitions between bands has local peaks of 20 at 1.7 eV and 9.6 at 4.2 eV. For light polarised across c, the ε₂ of the transitions between bands is already over 1 at 0.3 eV, the lowest energy that is looked at, so no onset is given. A clear window, in which it stays under 1 just above the plasmon, is looked for only where the plasmon lies under 5 eV.", "At 633 nm, by axis, ε is −3.8 + 18i across c and 11 + 10i along c. Depending on the polarisation, it reflects 57% across c and 38% along c, a contrast of 19 points.", "Between 0.5 and 5 eV, a small sphere of it in water absorbs with its most prominent peak at 3.42 eV, where its cross-section for each volume is 45 μm² per μm³ and ε is −1.3 + 7.4i for the polarisation that absorbs most. By 5 eV that cross-section has risen further, to 59. The sphere's plasmon needs ε₁ near −3.5 and a small ε₂.", "From 6.44 eV to 7.57 eV, ε₁ is negative for one polarisation and positive for another, and that is the widest of several such stretches. But to count as hyperbolic it has to be larger in size than ε₂ in both, and no such range is 0.05 eV wide. Within that stretch it comes nearest at 7.28 eV, where ε is −1.5 + 3.2i across c and 1.7 + 3.7i along c."]}, "run_times": {"this_property": ["r²SCAN single point with independent-particle optics (6 atoms, 700 k-points, 96 bands, k·p interpolation between the k-points): 69 s on 4 vCPUs (AMD EPYC)."]}}